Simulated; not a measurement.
{"material": "amorphous SiO₂/largely crystalline HfO₂ with an oxide layer of 75% Mg and 25% Ca", "family": "dipole layers between amorphous silica and largely crystalline hafnia", "design": {"dopant": "Mg", "codopant": "Ca", "share": 25}, "added_cations_1e14_per_cm2": {"Ca": 1.81, "Mg": 5.44}, "method": "Learned potentials made this structure. NEP89 quenched the two films, and PET-MAD relaxed them, and then, with every mass set to 25 u, melted the middle of the stack at 5000 K, held it at 3200 K for 4.5 ps, cooled it to 1400 K in 9 ps and then to 100 K, and relaxed it. r²SCAN at 500 eV (PAW, Γ point, dipole correction) then relaxed it for up to 12 steps, towards 0.12 eV/Å. Atoms tagged 0 stayed where the potentials put them, and those tagged 2 moved as one body. The undoped stacks' and crystalline oxides' values were calculated beforehand in the DFT code, with the same PAW files. A threshold shift is the vacuum step of a blank, which is the same stack with a layer of HfO₂, less this stack's.", "check_against_measurements": "This method missed its check: for six elements, differences between mean shifts were 0.32 V off, where 0.25 was allowed and predicting no change gives 0.44. That supports a large change's direction, and not its size. The other quantities are unchecked. No measured shift was compared for Ca.", "limits": "There is no silicon channel, gate metal or fixed charge, and the layer was put at the interface by hand. The potentials have no explicit long-range electrostatics. PET-MAD's energies favour large dipoles more than r²SCAN's do, so it probably exaggerates differences between layers. The slab's free faces can set its gap. The melt's height is fixed by an assumed volume for each oxide, which the added thickness mostly repeats.", "note": "This is one small glass. Its step scatters from glass to glass by 0.6 to 1.2 V, depending on the layer, so only the mean of many is a prediction. A state's shares are as the DFT code divides it among the atoms, and another division would give other shares.", "zero_of_the_shifts": "The blank only adds HfO₂ to HfO₂, which should shift nothing, yet its vacuum step lies 0.26 ± 0.05 V from that of the stack with no layer, for an unknown cause. So the zero of these shifts is unsure by about that much, and those from the blank were mostly more negative than the measured ones.", "threshold_shift_of_all_cells_V": {"mean": -0.391, "standard_error": 0.074, "cells": 128, "mean_from_the_stack_with_no_layer": -0.126}, "r2SCAN": {"vacuum_step_hafnia_less_silica_eV": -1.871, "slab_gap_eV": 3.373, "highest_filled_state_shares": {"Si": 0.03, "O": 0.95, "Hf": 0.0, "Mg": 0.01, "Ca": 0.01}, "lowest_empty_state_shares": {"Si": 0.0, "O": 0.39, "Hf": 0.6, "Mg": 0.0, "Ca": 0.0}, "threshold_shift_V": -0.104, "largest_force_left_eV_per_angstrom": 0.075, "dopants": {"Ca": {"effective_coordination_number": 4.72, "oxygen_bond_angstrom": 2.374, "share_of_its_oxygens_on_Si": 0.7, "share_of_its_oxygens_on_Hf": 0.5}, "Mg": {"effective_coordination_number": 4.06, "oxygen_bond_angstrom": 2.0, "share_of_its_oxygens_on_Si": 0.84, "share_of_its_oxygens_on_Hf": 0.32}}, "Si_O_Si_bridges": 37, "oxygens_on_one_Si": 22, "O_O_bonds": 0}, "structure_from_the_learned_potentials": {"cell_angstrom": [10.5, 10.5, 28.0], "elements": "Si Si O O O Si O Si Si O O Si O O Si O O O O O O Si O O Si Si Si Si O O O Si O O O O Si O Si O O O O O Si O O O Si O O Si O Si O O Si O O O Si O Si O O O O O Si O Si O O O O Hf O Hf O Hf O O Hf O Hf Hf O O Hf O O O Hf O Hf O Hf O O O Hf O Hf O Hf Hf O Hf O O O O O O O O O O O O Hf O O O O Hf Hf O O Hf O O O Hf Hf Hf O Hf O O Hf O O O Mg O O Ca Mg O O O Mg Mg Ca Mg O Mg O O", "tags": "0110110001000111101101101011110110011101111111001001001110100000110001002121111122221222211212122111112211122121112121212212121212222122211122111111111111111111", "positions_angstrom": [[5.265, 9.789, 6.164], [7.477, 5.846, 9.202], [0.525, 7.053, 11.123], [4.364, 3.748, 6.569], [8.557, 5.346, 10.327], [0.968, 5.872, 12.125], [2.082, 4.79, 7.22], [4.171, 7.804, 8.178], [0.012, 1.104, 6.891], [6.379, 9.7, 10.43], [4.382, 6.175, 7.897], [0.307, 8.926, 5.9], [2.952, 1.602, 7.374], [9.652, 2.185, 13.305], [10.038, 8.328, 11.055], [7.486, 6.23, 14.336], [5.861, 8.008, 12.17], [5.263, 8.869, 7.542], [9.229, 2.791, 10.519], [8.464, 0.599, 11.47], [6.665, 4.502, 8.69], [5.615, 0.156, 14.92], [1.785, 2.925, 9.098], [0.81, 10.486, 6.003], [9.552, 1.746, 11.764], [8.231, 9.89, 6.137], [2.69, 10.307, 14.171], [5.731, 8.217, 10.566], [2.573, 5.608, 11.962], [0.544, 9.552, 10.794], [0.596, 0.721, 8.39], [3.611, 5.903, 15.875], [9.025, 4.642, 15.82], [3.448, 6.298, 5.529], [4.139, 8.991, 5.238], [9.008, 8.441, 12.29], [1.598, 0.147, 11.226], [6.297, 2.686, 10.813], [2.056, 1.378, 8.708], [7.974, 0.047, 17.083], [9.182, 8.272, 9.703], [4.291, 10.439, 14.018], [6.536, 6.981, 9.84], [5.201, 4.852, 12.303], [9.778, 4.289, 10.227], [0.717, 1.486, 11.547], [1.498, 8.148, 5.109], [10.365, 4.466, 8.696], [7.486, 5.012, 15.385], [6.758, 9.815, 5.478], [2.825, 8.132, 7.319], [5.624, 3.564, 9.631], [8.307, 6.558, 7.989], [2.994, 7.885, 5.712], [4.267, 8.094, 9.772], [2.608, 0.535, 9.986], [3.758, 4.477, 11.688], [8.932, 0.849, 6.528], [2.054, 1.224, 14.729], [9.318, 9.075, 5.211], [3.603, 5.219, 6.789], [0.397, 2.699, 6.781], [4.455, 2.186, 7.176], [5.073, 0.924, 6.339], [4.216, 4.267, 10.074], [0.33, 4.492, 11.467], [5.297, 2.321, 8.575], [10.45, 8.149, 7.318], [1.056, 3.74, 7.89], [6.846, 0.362, 13.87], [9.045, 8.014, 8.148], [8.076, 9.159, 7.57], [2.13, 5.737, 22.831], [5.752, 9.905, 19.127], [9.125, 5.737, 22.828], [9.119, 8.791, 17.166], [4.403, 5.944, 14.563], [3.876, 5.753, 18.782], [2.259, 7.085, 18.709], [7.415, 0.962, 18.706], [9.119, 2.928, 22.887], [2.124, 0.486, 22.837], [0.376, 1.778, 22.465], [0.38, 0.525, 20.882], [9.329, 3.417, 17.552], [9.132, 9.616, 21.368], [9.13, 0.488, 22.839], [0.376, 3.251, 21.079], [3.878, 7.027, 22.464], [7.472, 2.673, 17.444], [5.46, 7.082, 19.15], [5.627, 8.177, 22.891], [7.101, 5.951, 18.778], [5.623, 0.486, 22.824], [1.979, 8.306, 16.949], [7.385, 0.52, 20.881], [2.128, 4.364, 21.36], [10.346, 1.879, 16.612], [2.023, 10.0, 19.36], [3.668, 9.49, 17.501], [5.633, 3.202, 16.837], [6.74, 5.204, 16.89], [9.123, 4.362, 21.362], [7.363, 5.773, 20.882], [0.665, 5.799, 18.74], [3.766, 0.539, 18.766], [0.512, 9.745, 17.213], [5.62, 4.366, 21.364], [2.13, 2.929, 22.888], [10.485, 7.217, 17.459], [2.128, 8.179, 22.89], [9.146, 8.797, 15.238], [4.212, 6.989, 16.998], [5.338, 1.808, 18.375], [7.382, 8.497, 21.079], [9.3, 1.971, 19.036], [5.623, 5.735, 22.842], [9.199, 9.842, 19.214], [3.865, 0.518, 20.876], [2.055, 6.402, 15.956], [5.628, 9.608, 21.36], [5.62, 2.927, 22.888], [2.245, 4.596, 19.311], [3.878, 8.493, 21.071], [5.267, 1.597, 15.671], [3.872, 1.777, 22.458], [1.655, 2.571, 16.212], [3.874, 3.241, 21.063], [5.602, 4.528, 19.142], [7.377, 7.026, 22.466], [0.38, 8.497, 21.069], [0.382, 5.774, 20.877], [7.37, 3.247, 21.069], [0.368, 0.564, 18.733], [0.38, 7.03, 22.46], [2.129, 9.615, 21.362], [3.882, 5.77, 20.88], [5.526, 8.529, 17.603], [5.867, 9.373, 15.858], [2.242, 9.084, 15.106], [7.373, 1.78, 22.46], [9.132, 8.177, 22.891], [1.465, 3.794, 14.729], [9.081, 4.935, 19.023], [0.477, 5.328, 15.323], [3.284, 3.074, 12.359], [3.837, 4.49, 16.83], [8.905, 0.698, 14.923], [7.004, 0.994, 10.19], [2.283, 10.192, 12.597], [2.269, 1.698, 18.022], [6.586, 3.717, 14.968], [1.449, 2.71, 13.09], [7.335, 9.586, 12.288], [5.588, 2.747, 13.073], [9.112, 7.365, 13.892], [0.668, 4.317, 17.303], [5.716, 6.418, 13.283], [0.248, 6.19, 13.552], [7.504, 7.678, 17.766]]}, "structure_after_r2SCAN": {"cell_angstrom": [10.5, 10.5, 28.0], "elements": "Si Si O O O Si O Si Si O O Si O O Si O O O O O O Si O O Si Si Si Si O O O Si O O O O Si O Si O O O O O Si O O O Si O O Si O Si O O Si O O O Si O Si O O O O O Si O Si O O O O Hf O Hf O Hf O O Hf O Hf Hf O O Hf O O O Hf O Hf O Hf O O O Hf O Hf O Hf Hf O Hf O O O O O O O O O O O O Hf O O O O Hf Hf O O Hf O O O Hf Hf Hf O Hf O O Hf O O O Mg O O Ca Mg O O O Mg Mg Ca Mg O Mg O O", "tags": "0110110001000111101101101011110110011101111111001001001110100000110001002121111122221222211212122111112211122121112121212212121212222122211122111111111111111111", "positions_angstrom": [[5.265, 9.789, 6.164], [7.496, 5.83, 9.198], [0.635, 7.022, 11.006], [4.364, 3.748, 6.569], [8.572, 5.324, 10.338], [1.124, 5.886, 12.037], [2.082, 4.79, 7.22], [4.171, 7.804, 8.178], [0.012, 1.104, 6.891], [6.475, 9.716, 10.329], [4.382, 6.175, 7.897], [0.307, 8.926, 5.9], [2.952, 1.602, 7.374], [9.816, 2.186, 13.222], [10.165, 8.314, 10.978], [7.791, 6.244, 14.185], [6.009, 8.068, 12.114], [5.263, 8.869, 7.542], [9.348, 2.783, 10.493], [8.637, 0.561, 11.36], [6.665, 4.502, 8.69], [5.864, 0.227, 14.757], [1.778, 2.921, 9.106], [0.81, 10.486, 6.003], [9.699, 1.716, 11.694], [8.231, 9.89, 6.137], [2.963, 10.302, 14.01], [5.801, 8.252, 10.513], [2.718, 5.606, 11.885], [0.69, 9.508, 10.685], [0.596, 0.721, 8.39], [3.981, 5.956, 15.734], [9.372, 4.665, 15.665], [3.448, 6.298, 5.529], [4.139, 8.991, 5.238], [9.19, 8.458, 12.248], [1.74, 0.087, 11.15], [6.412, 2.664, 10.753], [2.056, 1.378, 8.708], [8.305, 0.051, 16.96], [9.212, 8.268, 9.699], [4.551, 10.532, 13.83], [6.559, 6.967, 9.83], [5.388, 4.867, 12.164], [9.827, 4.303, 10.23], [0.862, 1.424, 11.498], [1.498, 8.148, 5.109], [10.365, 4.466, 8.696], [7.831, 5.024, 15.226], [6.758, 9.815, 5.478], [2.825, 8.132, 7.319], [5.671, 3.538, 9.608], [8.307, 6.558, 7.989], [2.994, 7.885, 5.712], [4.307, 8.112, 9.774], [2.714, 0.519, 9.914], [3.911, 4.487, 11.634], [8.932, 0.849, 6.528], [2.287, 1.2, 14.559], [9.318, 9.075, 5.211], [3.603, 5.219, 6.789], [0.397, 2.699, 6.781], [4.455, 2.186, 7.176], [5.073, 0.924, 6.339], [4.264, 4.244, 10.025], [0.417, 4.512, 11.442], [5.297, 2.321, 8.575], [10.45, 8.149, 7.318], [1.056, 3.74, 7.89], [7.088, 0.463, 13.717], [9.045, 8.014, 8.148], [8.076, 9.159, 7.57], [2.555, 5.809, 22.652], [6.154, 9.963, 18.956], [9.55, 5.809, 22.649], [9.53, 8.833, 17.044], [4.729, 5.977, 14.403], [4.287, 5.829, 18.609], [2.661, 7.136, 18.565], [7.79, 1.029, 18.546], [9.544, 2.999, 22.708], [2.549, 0.558, 22.658], [0.802, 1.85, 22.286], [0.805, 0.597, 20.703], [9.709, 3.442, 17.389], [9.557, 9.688, 21.189], [9.555, 0.56, 22.66], [0.801, 3.323, 20.9], [4.302, 7.099, 22.284], [7.856, 2.697, 17.244], [5.878, 7.143, 18.969], [6.052, 8.248, 22.712], [7.514, 6.002, 18.6], [6.048, 0.558, 22.645], [2.38, 8.354, 16.823], [7.81, 0.591, 20.702], [2.553, 4.436, 21.181], [10.724, 1.885, 16.501], [2.434, 10.066, 19.184], [4.077, 9.537, 17.352], [5.997, 3.255, 16.706], [7.107, 5.24, 16.732], [9.548, 4.434, 21.183], [7.788, 5.845, 20.702], [1.074, 5.826, 18.56], [4.169, 0.593, 18.588], [0.919, 9.785, 17.065], [6.045, 4.438, 21.185], [2.555, 3.001, 22.709], [10.87, 7.246, 17.304], [2.552, 8.251, 22.71], [9.498, 8.873, 15.125], [4.606, 7.057, 16.826], [5.744, 1.877, 18.247], [7.807, 8.569, 20.9], [9.68, 2.024, 18.887], [6.048, 5.806, 22.663], [9.639, 9.884, 19.044], [4.29, 0.589, 20.697], [2.421, 6.418, 15.862], [6.053, 9.68, 21.181], [6.045, 2.999, 22.709], [2.671, 4.652, 19.133], [4.304, 8.565, 20.892], [5.507, 1.642, 15.56], [4.297, 1.849, 22.278], [2.02, 2.577, 16.028], [4.3, 3.313, 20.884], [6.015, 4.588, 18.973], [7.802, 7.098, 22.286], [0.805, 8.569, 20.89], [0.807, 5.846, 20.697], [7.795, 3.319, 20.89], [0.777, 0.639, 18.55], [0.805, 7.102, 22.28], [2.554, 9.687, 21.183], [4.307, 5.842, 20.701], [5.939, 8.589, 17.422], [6.174, 9.43, 15.656], [2.627, 9.069, 14.973], [7.798, 1.852, 22.28], [9.558, 8.249, 22.712], [1.748, 3.811, 14.582], [9.488, 4.983, 18.858], [0.827, 5.37, 15.21], [3.475, 3.089, 12.33], [4.232, 4.554, 16.685], [9.145, 0.703, 14.803], [7.149, 0.988, 10.113], [2.472, 10.09, 12.478], [2.672, 1.744, 17.835], [6.92, 3.734, 14.821], [1.624, 2.717, 12.958], [7.495, 9.581, 12.172], [5.806, 2.775, 12.977], [9.389, 7.412, 13.835], [1.051, 4.33, 17.15], [6.026, 6.414, 13.113], [0.5, 6.257, 13.487], [7.913, 7.709, 17.586]]}, "run_times": ["melt and quench of 2 cells with the learned potential PET-MAD, 64 runs (160 atoms): 2,763 to 6,867 s each on 4 vCPUs (AMD EPYC).", "r²SCAN relaxation, 128 runs (160 atoms): 96 to 1,149 s each on 16 vCPUs (AMD EPYC, Intel Xeon).", "HSE06 single point, 4 runs (160 atoms): 396 to 776 s each on 16 vCPUs (AMD EPYC, Intel Xeon)."]}